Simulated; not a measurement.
{"formula": "Gd4Ru6O19", "space_group": "I23", "property": "Mössbauer parameters", "of": {"nucleus": "155Gd"}, "method": {"name": "r²SCAN", "program": "dft", "known_error": "In our tests its isomer shifts missed 17 measured ones by 0.02 mm/s on average, of a range of 0.7."}, "notes": ["The parameters are for atoms at rest. Velocities are for the γ ray of 86.5 keV. The coupling is eQVzz, for the ground level's tabulated quadrupole moment Q of +1270 mb (Stone, IAEA, INDC(NDS)-0833, 2021).", "The isomer shift is against a source in SmPd₃, from the density at the nucleus by a straight line that is fitted to the measured shifts of 17 sites. Thirteen of those sites are in closely related silicides, and none is in an oxide. In our tests on three metals, Vzz was 0.4 to 1.6 times the measured one.", "Spin–orbit coupling is left out, which can move the gradients at and beside Gd. In our tests it moved some heavy elements' by next to nothing, and Bi's in Bi₂Se₃ by over half.", "The gradients are those of the magnetic state, whose order, uneven filling of the orbitals or slight distortion can give a site a gradient or an asymmetry that the structure's symmetry forbids.", "The remaining notes are on the crystal's structure and ground state.", "Without a U, r²SCAN can turn an insulating oxide or halide with moments into a metal.", "r²SCAN can give a metal moments that are too large, or that the real one lacks, and can choose the wrong order."], "caution": "The crystal's structure or ground state is in some doubt; see the notes after the results.", "values": {"sites": {"Gd": {"isomer_shift_mm_per_s": 0.66, "quadrupole_coupling_mm_per_s": 0.98, "Vzz_1e21_V_per_m2": 2.22, "asymmetry": 0.0, "Vzz_axis": "along ⟨111⟩ (towards a neighbouring O)"}}}, "structure": {"cell": {"a": 8.782}, "sites": [["Gd", "8c", 0.1578, 0.1578, 0.1578], ["Ru", "12e", 0.3627, 0.5, 0], ["O", "2a", 0, 0, 0], ["O", "12d", 0.3202, 0, 0], ["O", "24f", -0.0398, 0.3367, 0.2823]], "relaxed_in": "r²SCAN", "starting_structure": "a guess, made by putting other elements into another crystal's structure, and relaxing or resizing it with learned potentials"}, "ground_state": {"method": "r²SCAN", "program": "dft", "energy_above_hull_meV_per_atom": 80, "magnetic_order": "ferromagnetic", "kind_of_order_is_decided_in_this_method": false}, "notes_on_the_results": {"notes": ["No hyperfine field is given, since in our tests at Eu and Gd its contact part was 3 to 8 times the whole measured field.", "The remaining notes are on the crystal's structure and ground state.", "The crystal's relaxation moved far from the starting structure.", "The magnetic order is undecided, since the lowest states are too close to rank with confidence.", "The ground state leaves out spin–orbit coupling, which is strong on Ru, and can change or remove the moments, and with them the order and any gap."]}, "run_times": {"this_property": ["r²SCAN single point with electric field gradients, 2 runs (29 atoms, spin-polarised): 3.2 min (180 k-points) and 4.9 min (288 k-points) on 16 vCPUs (AMD EPYC)."]}}